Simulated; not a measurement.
{"formula": "Cu3PSe4", "space_group": "Pmn2_1", "property": "vacancy", "of": {"defect": "Se vacancy", "site": ["Se", "2a", 0, 0.1453, 0.623], "charge": 0}, "method": {"name": "r²SCAN supercell, relaxed in a fixed cell", "program": "dft", "known_error": "In 25 pure metals the vacancy's energy was 0.3 eV from the measured one on average and up to 1.1 eV off, and five vacancies other than O's in compounds with a gap were 0.2 to 1.1 eV too low; no alloy or metallic compound was checked, and of magnetic compounds only two oxides, whose O vacancies were 0.3 and 0.9 eV too high."}, "notes": ["It is in a supercell of 64 atoms that repeats every 12.0 Å.", "In the compound the chemical potential of Se is at most its element's, and wherever it is lower, the vacancy costs less by as much.", "Only the neutral defect was calculated, though in a crystal with a gap a charged one may cost less.", "An element's sites are numbered in the order in which the structure lists them.", "The remaining notes are on the crystal's structure and ground state.", "r²SCAN puts Cu's and Ag's filled d levels too high, so such a compound's gap is typically 0.6 to 1.1 eV too narrow, and can close."], "structure": {"cell": {"a": 7.675, "b": 6.668, "c": 6.377}, "sites": [["Cu", "2a", 0, 0.1539, 0], ["Cu", "4b", 0.2465, 0.3242, 0.4897], ["P", "2a", 0, 0.8275, 0.4989], ["Se", "2a", 0, 0.1453, 0.623], ["Se", "2a", 0, 0.8214, 0.1423], ["Se", "4b", 0.2427, 0.6639, 0.6168]], "relaxed_in": "r²SCAN", "starting_structure": "a measured one from the Crystallography Open Database"}, "values": {"formation_energy_with_its_atom_put_in_its_element_eV": 1.46, "the_same_with_no_atom_moved_eV": 2.21, "element_as": "trigonal Se (space group P3_121)", "change_of_net_moment_muB": 0.0}, "ground_state": {"method": "r²SCAN", "program": "dft", "energy_above_hull_meV_per_atom": 0, "magnetic_order": "none"}, "notes_on_the_results": {"notes": ["Of the sites that DFT relaxed, the cheapest is Se1.", "Relaxing moves the nearest atoms: 1 P by 0.23 Å inwards; 3 Cu by 0.58 Å outwards on average. The distances that shorten by 0.4 Å or more, to under 3.6 Å, are 4 Cu–Cu from 3.86 to 3.35 Å, 2 Cu–Cu from 3.99 to 3.51 Å and 1 Cu–Se from 3.97 to 3.43 Å.", "The crystal's gap in r²SCAN is 0.34 eV, and the vacancy leaves no level deep in it, and no free electrons or holes. Its filled levels lie in the valence band or near it, so any electrons that it frees lie that low, which doesn't rule out a deep donor.", "A learned potential (PET-OMat) gave DFT its first guesses. It also pushed the atoms around this vacancy to look for other minima, and found three low ones. None of those led DFT to a clearly lower form. From the undistorted crystal, DFT reached the same energy. Also relaxed: Se3 from its first guess, 0.14 eV higher (its largest move is Cu's 0.71 Å and its shortest new contact is Cu–Cu at 3.07 Å); Se2 from its first guess, 0.15 eV higher (its largest move is Cu's 0.45 Å and its shortest new contact is Cu–Cu at 3.34 Å); Se1 from a pushed guess, 0.20 eV higher (its largest move is Cu's 1.27 Å and its shortest new contact is Cu–P at 2.28 Å); Se2 from a pushed guess, 0.35 eV higher; Se2 from another pushed guess, 0.39 eV higher; Se3 from a pushed guess, 0.40 eV higher; Se3 from another pushed guess, 0.50 eV higher; Se1 from another pushed guess, 0.50 eV higher; Se3 from another pushed guess, 0.76 eV higher; Se1 from another pushed guess, 1.00 eV higher."]}, "run_times": {"this_property": ["The learned potential PET-OMat, relaxations of a supercell with a vacancy (63 atoms, 3 defect positions): 2.5 min on 16 vCPUs (AMD EPYC).", "r²SCAN relaxation in a fixed cell, 18 runs (2×2×2 k-mesh): from 48 s (64 atoms, 5 steps) to 2.9 min (63 atoms, 12 steps) on 16 vCPUs (AMD EPYC), summing to 24 min.", "r²SCAN single point, 39 runs (63 atoms): from 41 s (2×2×2 k-mesh) to 2.4 min (2×2×2 k-mesh, spin-polarised) on 16 vCPUs, summing to 51 min.", "r²SCAN single point, 2 runs (16 atoms): 24 s (32 k-points) and 54 s (108 k-points) on 4 vCPUs (AMD EPYC).", "Together these used 21 vCPU-hours.", "Its runs, timed or not, include those on the perfect crystal, but not any shared ones behind its element's energy."]}}